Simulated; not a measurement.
{"formula": "GdCu2Ge2", "space_group": "I4/mmm", "property": "altermagnetism and spin splitting", "method": {"name": "r²SCAN", "program": "dft", "known_error": "Its classing of a given order agreed with a second analysis for all 137 antiferromagnets in our tests, so it is as sure as the calculated order and structure."}, "notes": ["In the calculated order, spins are opposed in half of the Gd–Gd pairs at 4.06 Å and in all at 5.75 Å. The real crystal's pattern can be another.", "The remaining notes are on the crystal's structure and ground state.", "r²SCAN can choose the wrong magnetic order in a metal."], "caution": "The crystal's structure or ground state is in some doubt; see the notes after the results.", "values": {"is_altermagnet": false, "largest_spin_moment_within_a_sphere_μB": 7.09}, "structure": {"cell": {"a": 4.063, "c": 10.226}, "sites": [["Gd", "2a", 0, 0, 0], ["Cu", "4d", 0, 0.5, 0.25], ["Ge", "4e", 0, 0, 0.3793]], "relaxed_in": "r²SCAN", "starting_structure": "a calculated one from the Open Quantum Materials Database"}, "ground_state": {"method": "r²SCAN", "program": "dft", "energy_above_hull_meV_per_atom": 0, "magnetic_order": "antiferromagnetic"}, "notes_on_the_results": {"notes": ["It isn't an altermagnet, since a translation takes one spin's atoms to the other's, which makes the two spins' bands the same at every k-point. None of the orders that were searched is one.", "The remaining notes are on the crystal's structure and ground state.", "Learned potentials relaxed some other structures of this formula and put them higher, and DFT didn't calculate them, so one may still be lower."]}}